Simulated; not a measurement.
{"material": "amorphous Ta₀.₉Pr₀.₁O₂.₄ on Si", "family": "amorphous insulators on silicon, germanium and other cubic channels", "design": {"channel": "Si", "host": "Ta", "guest": "Pr", "share": 0.1, "nitrogen": 0}, "what": "one periodic stack of amorphous Ta₀.₉Pr₀.₁O₂.₄ and Si(001), with two interfaces", "formula": "Pr3Ta27O88Si88", "method": "A stack is periodic, with two abrupt interfaces on Si(001), and has no native oxide, interlayer, hydrogen or fixed charge. The insulator has just enough extra anions to take the electrons of the faces' cut bonds. The insulator was melted and quenched between the faces by the learned potential PET-MAD, with every mass set to 25 u, under restraints that keep the channel whole, its back bonds free of anions, the anions apart and the film unpolarised. Then r²SCAN relaxed it for up to about eight steps at one k-point, with the channel's inner planes held, and lined up the two sides by the potentials at their atoms. The insulator's edges are medians over 6 cells of the glass alone, which PET-MAD quenched and r²SCAN relaxed. They are from PBE0 with 1/ε∞ of exact exchange, in one snapshot of PET-MAD's zero-point and 300 K vibrations. The channel's edges are HSE06's at r²SCAN's lattice, with the valence edge raised as spin–orbit coupling raises r²SCAN's. The code is our DFT code, but for the channel's lattice and spin–orbit shift and the glass's ε∞, which are VASP's.", "check_against_measurements": {"summary": "This method failed its check, against internal photoemission from one group on 12 channels and photoemission from seven groups on silicon. Between channels, a change in the insulator's conduction edge over the channel's valence edge was 0.68 eV off (root mean square), where 0.5 was allowed and predicting no change gives 0.70. A change of insulator was 0.69 eV off for electrons, against 0.64, and 0.87 for holes, against 0.92. Without silica, both were about twice as far off as predicting no change. Against internal photoemission, the conduction edges of insulators other than silica lay 0.5 eV too low on silicon, on average, and 0.5 eV too high on germanium. Barriers for holes were 0.7 eV too high on average, and Al₂O₃'s and HfO₂'s on silicon 0.9 to 2.3 eV too high. Nine of the alloy channels weren't compared, SiGe among them. The channel's gap, which the barrier for electrons subtracts, is unchecked, as are the density, the permittivity and the bonds.", "properties": {}}, "known_limit": "Where our DFT code holds a lanthanide's 4f shell in the core, it uses pslibrary's PAW files with an added f projector. That projector was set by agreement with VASP, so a repeat in VASP isn't wholly independent.", "caveats": ["The potential feels no long-range field, and it sets where the ions near the interface end up, and so the interface's dipole. Melting eight pairs again in r²SCAN moved their mean barriers by up to 0.7 eV, and the standard errors leave that out.", "A stack has a gap if r²SCAN gives it over 0.3 eV at its one k-point. The others are averaged in, and the mean is unsound if they are the majority.", "The learned potential treated Pr as La. DFT has Pr with its 4f shell in the core, so the edges leave out any 4f levels.", "By our own rule, a cell is partly crystallised if its cations' strongest Bragg peak is over half a perfect crystal's. Glassy ones have 0.15 to 0.4 of it, and some lie between.", "The hybrid's gaps of these glasses can miss those of real films by about 2 eV either way. Silica's is 9.9 eV against a measured 8.9 (Afanas'ev and Stesmans, 2000)."], "against_photoemission": "This very pair wasn't compared. In the check's Ta₂O₅ on Si, the barrier for holes is 0.53 eV above one group's measured value. This design may miss by another amount.", "this_stack": {"electron_barrier_ev": 0.666, "hole_barrier_ev": 3.797, "r2scan_gap_at_one_k_point_ev": 0.929}, "mean_of_all_stacks": {"electron_barrier_ev": 0.702, "hole_barrier_ev": 3.762, "percent_with_a_gap": 80.0}, "partly_crystallised": false, "strongest_bragg_peak_of_the_cations": 0.215, "mean_atom_of_the_channel_faces": {"bonds_to_insulator_anions": 2.062, "bonds_to_insulator_cations": 0.0, "bonds_along_the_face": 0.0, "share_with_under_four_bonds": 0.0}, "largest_force_left_ev_angstrom": 0.095, "quench_ps": 13.8, "structure_from_learned_potential": {"lattice_angstrom": [[10.88, 0.0, 0.0], [0.0, 10.88, 0.0], [0.0, 0.0, 31.273]], "sites_fractional": [["Si", 0.9776, 0.9885, 0.4366], ["Si", 0.3007, 0.2737, 0.439], ["Si", 0.9658, 0.4798, 0.4395], ["Si", 0.2838, 0.7652, 0.439], ["Si", 0.4753, 0.9885, 0.4364], ["Si", 0.7471, 0.2856, 0.4343], ["Si", 0.4929, 0.5017, 0.4258], ["Si", 0.7778, 0.7744, 0.4374], ["Si", 0.1284, 0.3743, 0.4011], ["Si", 0.3757, 0.1255, 0.3896], ["Si", 0.1289, 0.8759, 0.3969], ["Si", 0.371, 0.6341, 0.3867], ["Si", 0.6273, 0.3859, 0.3843], ["Si", 0.8646, 0.1309, 0.3952], ["Si", 0.6243, 0.8771, 0.3958], ["Si", 0.8783, 0.6284, 0.3924], ["Si", 0.0022, 0.2513, 0.3523], ["Si", 0.2462, 0.9997, 0.3489], ["Si", 0.0063, 0.7531, 0.3498], ["Si", 0.2433, 0.4979, 0.3498], ["Si", 0.5017, 0.2499, 0.3464], ["Si", 0.7478, 0.0013, 0.3499], ["Si", 0.5059, 0.7544, 0.3477], ["Si", 0.7571, 0.5091, 0.3457], ["Si", 0.125, 0.125, 0.3044], ["Si", 0.375, 0.375, 0.3044], ["Si", 0.125, 0.625, 0.3044], ["Si", 0.375, 0.875, 0.3044], ["Si", 0.625, 0.125, 0.3044], ["Si", 0.875, 0.375, 0.3044], ["Si", 0.625, 0.625, 0.3044], ["Si", 0.875, 0.875, 0.3044], ["Si", 0.0, 0.0, 0.2609], ["Si", 0.25, 0.25, 0.2609], ["Si", 0.0, 0.5, 0.2609], ["Si", 0.25, 0.75, 0.2609], ["Si", 0.5, 0.0, 0.2609], ["Si", 0.75, 0.25, 0.2609], ["Si", 0.5, 0.5, 0.2609], ["Si", 0.75, 0.75, 0.2609], ["Si", 0.125, 0.375, 0.2174], ["Si", 0.375, 0.125, 0.2174], ["Si", 0.125, 0.875, 0.2174], ["Si", 0.375, 0.625, 0.2174], ["Si", 0.625, 0.375, 0.2174], ["Si", 0.875, 0.125, 0.2174], ["Si", 0.625, 0.875, 0.2174], ["Si", 0.875, 0.625, 0.2174], ["Si", 0.0, 0.25, 0.1739], ["Si", 0.25, 0.0, 0.1739], ["Si", 0.0, 0.75, 0.1739], ["Si", 0.25, 0.5, 0.1739], ["Si", 0.5, 0.25, 0.1739], ["Si", 0.75, 0.0, 0.1739], ["Si", 0.5, 0.75, 0.1739], ["Si", 0.75, 0.5, 0.1739], ["Si", 0.125, 0.125, 0.1305], ["Si", 0.375, 0.375, 0.1305], ["Si", 0.125, 0.625, 0.1305], ["Si", 0.375, 0.875, 0.1305], ["Si", 0.625, 0.125, 0.1305], ["Si", 0.875, 0.375, 0.1305], ["Si", 0.625, 0.625, 0.1305], ["Si", 0.875, 0.875, 0.1305], ["Si", 0.9977, 0.0019, 0.0887], ["Si", 0.2532, 0.2497, 0.0859], ["Si", 0.0014, 0.4973, 0.0867], ["Si", 0.2506, 0.7507, 0.0883], ["Si", 0.5009, 0.0008, 0.0884], ["Si", 0.7483, 0.254, 0.0875], ["Si", 0.4981, 0.5034, 0.0862], ["Si", 0.7475, 0.7489, 0.0851], ["Si", 0.1346, 0.3791, 0.0422], ["Si", 0.3865, 0.1278, 0.0435], ["Si", 0.1194, 0.8768, 0.0468], ["Si", 0.3916, 0.6475, 0.0451], ["Si", 0.6262, 0.3797, 0.0427], ["Si", 0.8803, 0.1309, 0.0462], ["Si", 0.6199, 0.8792, 0.0429], ["Si", 0.872, 0.6188, 0.0429], ["Si", 0.9938, 0.2622, 0.0007], ["Si", 0.2681, 0.9818, 0.0082], ["Si", 0.0173, 0.7293, 0.0043], ["Si", 0.2421, 0.5437, 0.0072], ["Si", 0.5307, 0.2356, 0.9978], ["Si", 0.7317, 0.0285, 0.0061], ["Si", 0.4872, 0.814, 0.9867], ["Si", 0.7738, 0.4726, 0.9974], ["O", 0.5156, 0.5538, 0.6247], ["Ta", 0.6626, 0.4695, 0.6121], ["Ta", 0.4663, 0.1501, 0.6767], ["Ta", 0.7135, 0.8177, 0.8299], ["O", 0.4513, 0.701, 0.7261], ["O", 0.5482, 0.9426, 0.735], ["O", 0.2863, 0.0156, 0.8886], ["O", 0.951, 0.6262, 0.7016], ["O", 0.6076, 0.1847, 0.7921], ["O", 0.4952, 0.2939, 0.9508], ["Ta", 0.9982, 0.0736, 0.5419], ["Ta", 0.2224, 0.4425, 0.9101], ["O", 0.0404, 0.1735, 0.8696], ["O", 0.0529, 0.9694, 0.915], ["O", 0.7733, 0.4883, 0.6566], ["O", 0.9593, 0.7722, 0.9582], ["O", 0.2354, 0.1094, 0.796], ["O", 0.5544, 0.0776, 0.6331], ["O", 0.6453, 0.6812, 0.8709], ["Pr", 0.1859, 0.9598, 0.613], ["O", 0.5182, 0.9185, 0.9453], ["O", 0.8077, 0.149, 0.6432], ["O", 0.3973, 0.3003, 0.8325], ["O", 0.6038, 0.737, 0.7919], ["O", 0.74, 0.4967, 0.9479], ["Ta", 0.1215, 0.9969, 0.7671], ["O", 0.6545, 0.2758, 0.4752], ["O", 0.4931, 0.8079, 0.6486], ["O", 0.0498, 0.0764, 0.6561], ["O", 0.2644, 0.6831, 0.4807], ["O", 0.8445, 0.1529, 0.5564], ["Ta", 0.9295, 0.1511, 0.6857], ["O", 0.3801, 0.878, 0.4506], ["O", 0.8375, 0.8169, 0.8754], ["O", 0.7622, 0.3657, 0.7513], ["O", 0.5129, 0.4649, 0.717], ["O", 0.2725, 0.788, 0.6723], ["O", 0.5369, 0.7547, 0.5604], ["Ta", 0.4854, 0.297, 0.8894], ["O", 0.7583, 0.9881, 0.8043], ["O", 0.9538, 0.5051, 0.7667], ["O", 0.5192, 0.0698, 0.4758], ["O", 0.2767, 0.9018, 0.754], ["O", 0.8809, 0.3612, 0.989], ["O", 0.7345, 0.5138, 0.5596], ["O", 0.268, 0.2719, 0.9059], ["Ta", 0.908, 0.1003, 0.8403], ["Pr", 0.868, 0.3672, 0.9082], ["O", 0.4043, 0.769, 0.8858], ["O", 0.7268, 0.5987, 0.7296], ["Pr", 0.4189, 0.6015, 0.5241], ["O", 0.8327, 0.056, 0.8894], ["O", 0.3788, 0.9574, 0.5821], ["O", 0.5439, 0.5752, 0.4662], ["O", 0.5711, 0.1633, 0.5522], ["O", 0.7572, 0.7103, 0.4847], ["O", 0.1272, 0.3342, 0.8094], ["Ta", 0.3866, 0.8614, 0.7116], ["O", 0.4379, 0.482, 0.8927], ["O", 0.0393, 0.8579, 0.7384], ["O", 0.3434, 0.861, 0.9902], ["Ta", 0.1583, 0.1146, 0.9153], ["Ta", 0.6855, 0.331, 0.803], ["O", 0.0303, 0.2053, 0.9538], ["O", 0.9748, 0.5426, 0.4877], ["O", 0.7932, 0.9576, 0.9653], ["O", 0.3519, 0.0203, 0.6811], ["O", 0.6432, 0.3363, 0.8686], ["O", 0.3643, 0.2357, 0.7344], ["O", 0.0229, 0.0522, 0.4816], ["O", 0.6402, 0.1354, 0.9872], ["Ta", 0.5279, 0.8888, 0.5944], ["Ta", 0.0667, 0.4981, 0.8167], ["O", 0.4053, 0.3852, 0.4428], ["O", 0.8148, 0.0535, 0.7223], ["Ta", 0.3606, 0.4067, 0.7051], ["Ta", 0.2835, 0.2743, 0.7895], ["O", 0.2977, 0.6762, 0.5917], ["O", 0.1992, 0.5288, 0.8588], ["Ta", 0.9748, 0.7067, 0.7558], ["O", 0.1297, 0.1389, 0.5678], ["O", 0.0175, 0.9814, 0.8149], ["Ta", 0.3727, 0.6614, 0.6412], ["O", 0.2731, 0.4351, 0.7566], ["O", 0.8605, 0.3751, 0.4497], ["O", 0.2897, 0.5297, 0.6706], ["O", 0.9397, 0.4925, 0.8538], ["O", 0.5242, 0.6886, 0.9587], ["O", 0.1007, 0.665, 0.7943], ["O", 0.5884, 0.4799, 0.7993], ["Ta", 0.6665, 0.0549, 0.7519], ["O", 0.8369, 0.2549, 0.8257], ["O", 0.6027, 0.1761, 0.712], ["Ta", 0.8993, 0.8997, 0.9228], ["Ta", 0.8451, 0.6083, 0.5228], ["O", 0.6458, 0.3056, 0.6121], ["Ta", 0.8622, 0.4735, 0.7117], ["Ta", 0.7027, 0.1318, 0.5922], ["O", 0.946, 0.328, 0.6928], ["Ta", 0.5068, 0.6428, 0.9009], ["O", 0.4753, 0.3897, 0.5328], ["O", 0.067, 0.4361, 0.9275], ["O", 0.6897, 0.9603, 0.5841], ["O", 0.5011, 0.1251, 0.8884], ["O", 0.3249, 0.2201, 0.4871], ["O", 0.0132, 0.9296, 0.5692], ["Ta", 0.5781, 0.602, 0.7546], ["O", 0.9193, 0.6981, 0.5596], ["O", 0.1282, 0.6343, 0.994], ["O", 0.5762, 0.9157, 0.8518], ["O", 0.0457, 0.121, 0.7386], ["Ta", 0.5026, 0.2422, 0.505], ["O", 0.878, 0.8817, 0.4496], ["O", 0.8442, 0.753, 0.7908], ["Ta", 0.4534, 0.9547, 0.8919], ["O", 0.3945, 0.2949, 0.6565], ["O", 0.2975, 0.5071, 0.9598], ["O", 0.2213, 0.0688, 0.9691]]}, "structure_after_r2scan": {"lattice_angstrom": [[10.88, 0.0, 0.0], [0.0, 10.88, 0.0], [0.0, 0.0, 31.273]], "sites_fractional": [["Si", 0.9768, 0.9858, 0.4325], ["Si", 0.3042, 0.2778, 0.4391], ["Si", 0.9658, 0.4771, 0.4389], ["Si", 0.2816, 0.7656, 0.4358], ["Si", 0.4754, 0.9817, 0.4308], ["Si", 0.7503, 0.2796, 0.4329], ["Si", 0.4938, 0.5044, 0.4249], ["Si", 0.7807, 0.7702, 0.4372], ["Si", 0.128, 0.3727, 0.4015], ["Si", 0.3752, 0.1285, 0.389], ["Si", 0.1276, 0.8741, 0.3952], ["Si", 0.3728, 0.6349, 0.3853], ["Si", 0.6261, 0.3826, 0.3854], ["Si", 0.8646, 0.1288, 0.3931], ["Si", 0.6275, 0.8708, 0.3947], ["Si", 0.8792, 0.6256, 0.3921], ["Si", 0.0022, 0.2516, 0.3515], ["Si", 0.2457, 0.0002, 0.3484], ["Si", 0.0051, 0.7513, 0.3488], ["Si", 0.2443, 0.497, 0.3495], ["Si", 0.5018, 0.2501, 0.3459], ["Si", 0.7471, 0.9989, 0.3488], ["Si", 0.5063, 0.7542, 0.3464], ["Si", 0.7552, 0.5069, 0.346], ["Si", 0.125, 0.125, 0.3044], ["Si", 0.375, 0.375, 0.3044], ["Si", 0.125, 0.625, 0.3044], ["Si", 0.375, 0.875, 0.3044], ["Si", 0.625, 0.125, 0.3044], ["Si", 0.875, 0.375, 0.3044], ["Si", 0.625, 0.625, 0.3044], ["Si", 0.875, 0.875, 0.3044], ["Si", 0.0, 0.0, 0.2609], ["Si", 0.25, 0.25, 0.2609], ["Si", 0.0, 0.5, 0.2609], ["Si", 0.25, 0.75, 0.2609], ["Si", 0.5, 0.0, 0.2609], ["Si", 0.75, 0.25, 0.2609], ["Si", 0.5, 0.5, 0.2609], ["Si", 0.75, 0.75, 0.2609], ["Si", 0.125, 0.375, 0.2174], ["Si", 0.375, 0.125, 0.2174], ["Si", 0.125, 0.875, 0.2174], ["Si", 0.375, 0.625, 0.2174], ["Si", 0.625, 0.375, 0.2174], ["Si", 0.875, 0.125, 0.2174], ["Si", 0.625, 0.875, 0.2174], ["Si", 0.875, 0.625, 0.2174], ["Si", 0.0, 0.25, 0.1739], ["Si", 0.25, 0.0, 0.1739], ["Si", 0.0, 0.75, 0.1739], ["Si", 0.25, 0.5, 0.1739], ["Si", 0.5, 0.25, 0.1739], ["Si", 0.75, 0.0, 0.1739], ["Si", 0.5, 0.75, 0.1739], ["Si", 0.75, 0.5, 0.1739], ["Si", 0.125, 0.125, 0.1305], ["Si", 0.375, 0.375, 0.1305], ["Si", 0.125, 0.625, 0.1305], ["Si", 0.375, 0.875, 0.1305], ["Si", 0.625, 0.125, 0.1305], ["Si", 0.875, 0.375, 0.1305], ["Si", 0.625, 0.625, 0.1305], ["Si", 0.875, 0.875, 0.1305], ["Si", 0.9985, 0.9996, 0.0889], ["Si", 0.2534, 0.25, 0.085], ["Si", 0.0019, 0.4978, 0.0851], ["Si", 0.2502, 0.7476, 0.0887], ["Si", 0.5018, 0.9995, 0.0874], ["Si", 0.7476, 0.2528, 0.0874], ["Si", 0.4972, 0.5032, 0.0855], ["Si", 0.749, 0.7478, 0.085], ["Si", 0.1355, 0.3782, 0.0394], ["Si", 0.3834, 0.1246, 0.0421], ["Si", 0.1168, 0.869, 0.0477], ["Si", 0.3837, 0.6421, 0.043], ["Si", 0.622, 0.3761, 0.0419], ["Si", 0.8776, 0.1253, 0.0467], ["Si", 0.6212, 0.8744, 0.0423], ["Si", 0.8707, 0.6193, 0.0404], ["Si", 0.9896, 0.2562, 0.0025], ["Si", 0.2658, 0.9706, 0.0098], ["Si", 0.0158, 0.731, 0.001], ["Si", 0.2369, 0.5433, 0.0009], ["Si", 0.5292, 0.2297, 0.9964], ["Si", 0.7305, 0.0245, 0.0057], ["Si", 0.4829, 0.7884, 0.9916], ["Si", 0.7702, 0.4676, 0.9973], ["O", 0.4986, 0.506, 0.6195], ["Ta", 0.6257, 0.4126, 0.5925], ["Ta", 0.4538, 0.0896, 0.6746], ["Ta", 0.6803, 0.7693, 0.8297], ["O", 0.4359, 0.6618, 0.7197], ["O", 0.5118, 0.9241, 0.7192], ["O", 0.2757, 0.9935, 0.8957], ["O", 0.9241, 0.5782, 0.6974], ["O", 0.6047, 0.1417, 0.7867], ["O", 0.4957, 0.2823, 0.9482], ["Ta", 0.9982, 0.0477, 0.5362], ["Ta", 0.2187, 0.4201, 0.9066], ["O", 0.0452, 0.1925, 0.8743], ["O", 0.0314, 0.9713, 0.9003], ["O", 0.7366, 0.443, 0.6491], ["O", 0.9605, 0.7836, 0.9552], ["O", 0.2187, 0.0523, 0.7925], ["O", 0.5376, 0.0241, 0.6285], ["O", 0.6126, 0.6428, 0.8729], ["Pr", 0.178, 0.9307, 0.6062], ["O", 0.5305, 0.8842, 0.9463], ["O", 0.7894, 0.0731, 0.6419], ["O", 0.377, 0.2472, 0.8317], ["O", 0.5672, 0.6866, 0.792], ["O", 0.7364, 0.4824, 0.9471], ["Ta", 0.0987, 0.9427, 0.7627], ["O", 0.6631, 0.2607, 0.4759], ["O", 0.4708, 0.7573, 0.6414], ["O", 0.0335, 0.0472, 0.646], ["O", 0.2604, 0.6832, 0.4778], ["O", 0.8371, 0.1036, 0.5548], ["Ta", 0.9177, 0.1087, 0.681], ["O", 0.3764, 0.8794, 0.4479], ["O", 0.8006, 0.8051, 0.8765], ["O", 0.7387, 0.3254, 0.7426], ["O", 0.4923, 0.4226, 0.7137], ["O", 0.2511, 0.7357, 0.6638], ["O", 0.5194, 0.7052, 0.5545], ["Ta", 0.4785, 0.2645, 0.8867], ["O", 0.6949, 0.9076, 0.791], ["O", 0.9286, 0.4549, 0.7627], ["O", 0.5249, 0.0629, 0.4706], ["O", 0.2498, 0.8503, 0.7462], ["O", 0.8788, 0.3572, 0.9904], ["O", 0.7423, 0.484, 0.5558], ["O", 0.2613, 0.2489, 0.9107], ["Ta", 0.9337, 0.0994, 0.8435], ["Pr", 0.8669, 0.347, 0.9121], ["O", 0.383, 0.7383, 0.8942], ["O", 0.7078, 0.5647, 0.7277], ["Pr", 0.3938, 0.5702, 0.5173], ["O", 0.8198, 0.0546, 0.8833], ["O", 0.3665, 0.9107, 0.5729], ["O", 0.5455, 0.5697, 0.4671], ["O", 0.5598, 0.1189, 0.5502], ["O", 0.7598, 0.7072, 0.4845], ["O", 0.1017, 0.2699, 0.7985], ["Ta", 0.36, 0.8147, 0.703], ["O", 0.4212, 0.4461, 0.8885], ["O", 0.0044, 0.8031, 0.7425], ["O", 0.3455, 0.861, 0.9867], ["Ta", 0.152, 0.0981, 0.9183], ["Ta", 0.6813, 0.29, 0.797], ["O", 0.016, 0.1973, 0.9546], ["O", 0.9758, 0.5372, 0.4876], ["O", 0.7907, 0.9631, 0.9624], ["O", 0.3208, 0.9698, 0.671], ["O", 0.6335, 0.296, 0.8631], ["O", 0.3526, 0.1801, 0.7324], ["O", 0.0278, 0.0541, 0.4761], ["O", 0.6393, 0.1307, 0.9862], ["Ta", 0.5114, 0.8402, 0.5884], ["Ta", 0.0478, 0.438, 0.8095], ["O", 0.3908, 0.4031, 0.4446], ["O", 0.8056, 0.0226, 0.7233], ["Ta", 0.3463, 0.3521, 0.7016], ["Ta", 0.2687, 0.2172, 0.7865], ["O", 0.2809, 0.6091, 0.5849], ["O", 0.1869, 0.4653, 0.85], ["Ta", 0.9372, 0.6444, 0.7562], ["O", 0.1262, 0.1122, 0.5647], ["O", 0.9907, 0.9648, 0.8106], ["Ta", 0.3552, 0.6044, 0.6351], ["O", 0.2591, 0.3784, 0.7533], ["O", 0.8604, 0.3718, 0.4486], ["O", 0.2753, 0.4744, 0.6662], ["O", 0.9301, 0.4416, 0.8499], ["O", 0.5233, 0.6611, 0.9633], ["O", 0.0745, 0.6094, 0.7907], ["O", 0.5754, 0.4324, 0.794], ["Ta", 0.6478, 0.0139, 0.7451], ["O", 0.8388, 0.2213, 0.8166], ["O", 0.5933, 0.1417, 0.7047], ["Ta", 0.8808, 0.8968, 0.9181], ["Ta", 0.8421, 0.5974, 0.5223], ["O", 0.6566, 0.2521, 0.6059], ["Ta", 0.8249, 0.4327, 0.6986], ["Ta", 0.6972, 0.0781, 0.5903], ["O", 0.92, 0.283, 0.6841], ["Ta", 0.4821, 0.608, 0.9079], ["O", 0.5194, 0.3657, 0.544], ["O", 0.0652, 0.4282, 0.9264], ["O", 0.6721, 0.9092, 0.5768], ["O", 0.4907, 0.0936, 0.892], ["O", 0.3414, 0.2254, 0.4878], ["O", 0.0243, 0.8955, 0.5558], ["Ta", 0.5568, 0.5596, 0.7515], ["O", 0.9107, 0.6805, 0.5622], ["O", 0.1248, 0.6362, 0.9878], ["O", 0.5487, 0.8761, 0.8537], ["O", 0.045, 0.0625, 0.7276], ["Ta", 0.5161, 0.2116, 0.5044], ["O", 0.8777, 0.8817, 0.4487], ["O", 0.8165, 0.69, 0.7966], ["Ta", 0.4441, 0.9212, 0.8976], ["O", 0.3847, 0.2371, 0.6544], ["O", 0.2965, 0.5155, 0.9522], ["O", 0.1911, 0.0504, 0.9735]]}, "definitions": "The barrier for holes is the channel's valence edge less the insulator's, and that for electrons is the insulator's conduction edge less the channel's. By our own rule, the glass's valence edge passes over one filled level for every 20 anions, which in oxides usually puts it 0.2 to 0.7 eV under the highest, and with nitrogen can put it further. Its conduction edge passes over up to as many empty levels that are spread over fewer than ten atoms.", "run_times": ["r²SCAN and HSE06 on the channel's crystal in our DFT code (8 atoms): 26 s on 16 vCPUs (Intel Xeon).", "melt, quench and vibrations of the glass with PET-MAD, 6 runs (102 atoms): 1,433 to 1,548 s each on 4 vCPUs (AMD EPYC).", "r²SCAN relaxation of the glass in our DFT code, 6 runs (102 atoms): 159 to 474 s each on 16 vCPUs (AMD EPYC, Intel Xeon).", "levels of the glass in our DFT code, once with HSE06 and twice with dielectric-dependent PBE0, 6 runs (102 atoms): 271 to 498 s each on 16 vCPUs (AMD EPYC).", "melt and quench of the insulator on the channel with PET-MAD, 10 runs (206 atoms): 801 to 2,686 s each on 16 vCPUs (AMD EPYC, Intel Xeon).", "r²SCAN relaxation of the stack in our DFT code, 10 runs (206 atoms): 168 to 397 s each on 16 vCPUs (Intel Xeon)."]}